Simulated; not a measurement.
{"formula": "ScTi3N4", "space_group": "Cmmm", "property": "surface energy and work function", "of": {"face": "(1 1 0)", "termination": "half a plane of ScTi, with 2 N at 1.27 Å beneath it as cut"}, "method": {"name": "r²SCAN on a slab", "program": "dft", "known_error": "In our r²SCAN tests, work functions were 0.2 eV too low on average and up to 0.7 (37 faces of 16 crystals), and five elements' mean surface energies within 21% of measurement; compounds' are untested."}, "notes": ["The surface stress is rough: in our test on one face of a metal, it went from 0.8 to 1.9 N/m with the mesh and the thickness.", "The cut leaves half of one plane on each side, and a face that ends in a whole plane can have very different values.", "The cut breaks 31.4 Sc–Ti (3.03 to 3.04 Å), 25.1 Ti–Ti (3.03 to 3.04 Å), 18.8 Sc–N (2.18 Å), 18.8 Ti–N (2.15 Å) and 6.3 Sc–Sc (3.03 Å) bonds per nm², for the two new faces together.", "The slab is bare and stoichiometric. A learned potential (PET-OMat) chose its cut and starting positions, from which r²SCAN relaxed it. A reconstruction may have been missed, and no other thickness was tried."], "values": {"surface_energy_J_per_m2": 2.95, "work_function_eV": 3.63, "tensile_surface_stress_averaged_over_directions_N_per_m": 0.8, "outer_atoms_move_out_from_slab_middle_A": {"Sc": -0.12, "Ti": -0.37}}, "structure": {"cell": {"a": 6.077, "b": 8.579, "c": 3.031}, "sites": [["Sc", "2a", 0, 0, 0], ["Ti", "2b", 0.5, 0, 0], ["Ti", "4f", 0.25, 0.25, 0.5], ["N", "4h", 0.2587, 0, 0.5], ["N", "4i", 0, 0.2541, 0]], "relaxed_in": "r²SCAN", "starting_structure": "a calculated one from the Alexandria database", "slab": {"atoms": 48, "thickness_A": 14.9, "surface_cell": {"a": 5.26, "b": 6.06, "gamma": 90.0}}}, "ground_state": {"method": "r²SCAN", "program": "dft", "energy_above_hull_meV_per_atom": 11, "magnetic_order": "none"}, "run_times": {"this_property": ["The learned potential PET-OMat, first guess at the structure, which DFT may not use (8 atoms): 8 s on 4 vCPUs (Intel Xeon).", "The learned potential PET-OMat, screening and relaxations of candidate slabs, 3 runs (at most 112 atoms): from 20 s (1 face) to 2.9 min (13 faces) on 16 vCPUs (AMD EPYC), summing to 4.2 min.", "r²SCAN relaxation in a fixed cell, 2 runs (cell with vacuum): 24 s (24 atoms, 72 k-points, 5 steps) and 81 s (48 atoms, 42 k-points, 6 steps) on 16 vCPUs (AMD EPYC).", "r²SCAN single point, 3 runs: from 21 s (16 atoms, 1,386 k-points) to 75 s (48 atoms, 99 k-points, cell with vacuum) on 16 vCPUs (AMD EPYC), summing to 2.2 min.", "r²SCAN single point, 2 runs (8 atoms): 21 s (2,511 k-points) and 41 s (2,592 k-points) on 4 vCPUs.", "r²SCAN single point (40 atoms, 81 k-points, cell with vacuum): 17 s on 16 vCPUs (AMD EPYC).", "r²SCAN relaxation in a fixed cell (40 atoms, 36 k-points, cell with vacuum, 5 steps): 15 s on 16 vCPUs (AMD EPYC).", "Together these used 2.4 vCPU-hours.", "These runs were for 3 cuts of its faces together."]}}